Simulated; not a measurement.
{"formula": "Gd2O3", "space_group": "C2/m", "property": "effective masses", "method": {"name": "r²SCAN without spin–orbit coupling or phonons, as the bare bands' conductivity masses, averaged over each edge's carriers at 300 K", "program": "The DFT code and BoltzTraP2 26.3.1"}, "notes": ["A carrier's mass is the harmonic mean over directions.", "The distance to the next band is the least at one k-point, among the states within 0.1 eV of the edge.", "Spin–orbit coupling on its heavy atoms can change the masses markedly.", "The moments are held in their order, which a real crystal may have lost at 300 K. Another order, even of nearly the same energy, can halve or double a heavy mass.", "The remaining notes are on the crystal's structure and ground state.", "A real form can lie above another if it is made at high pressure or temperature. DFT can also misrank two forms, as r²SCAN puts rutile above anatase, and hcp Co above bcc.", "The gap in r²SCAN is typically 20 to 30% too narrow, by our tests.", "r²SCAN can choose the wrong magnetic order, or give one to a crystal that really has none."], "caution": "Some of these results are doubtful; see the notes after them.", "structure": {"cell": {"a": 14.129, "b": 3.563, "c": 8.756, "beta": 100.1}, "sites": [["Gd", "4i", 0.1349, 0, 0.4883], ["Gd", "4i", 0.1905, 0, 0.1376], ["Gd", "4i", 0.4669, 0, 0.187], ["O", "2a", 0, 0, 0], ["O", "4i", 0.0281, 0, 0.6565], ["O", "4i", 0.2952, 0, 0.3756], ["O", "4i", 0.3249, 0, 0.029], ["O", "4i", 0.3719, 0, 0.7166]], "relaxed_in": "r²SCAN", "starting_structure": "a calculated one from the Materials Project"}, "values": {"electron_mass_mₑ": 1.5, "electron_masses_by_direction_mₑ": {"along b": 1.1, "at 6° from c": 1.1, "at 6° from the normal to the bc plane": 5.2}, "electron_density_of_states_mass_mₑ": 1.4, "effective_density_of_conduction_states_at_300_K_per_cm3": 4.3e+19, "distance_to_the_next_conduction_band_of_its_spin_eV": 0.28, "hole_mass_mₑ": 3.0, "hole_masses_by_direction_mₑ": {"at 3° from c": 1.4, "along b": 4.5, "at 3° from the normal to the bc plane": 18}, "hole_density_of_states_mass_mₑ": 5.0, "effective_density_of_valence_states_at_300_K_per_cm3": 2.8e+20, "distance_to_the_next_valence_band_of_its_spin_eV": 0.0}, "ground_state": {"method": "r²SCAN", "program": "dft", "energy_above_hull_meV_per_atom": 21, "magnetic_order": "antiferromagnetic"}, "notes_on_the_results": {"notes": ["HSE06 puts a band edge in another valley, so the masses may differ from these.", "The magnetic cell is twice as large as the crystal's primitive cell. That folds the bands, so the next band can be the same one, brought from another wavevector.", "The remaining notes are on the crystal's structure and ground state.", "The crystal lies 21 meV per atom above another structure of this formula, a measured one (COD 4004084) in space group Ia-3."], "on_the_method": {"known_error": "We have no test on magnets or on bands as narrow as its holes', whose masses depend strongly on the functional, and whose real carriers often hop as small polarons."}}, "run_times": {"this_property": ["r²SCAN single point with band energies, 10 runs (30 atoms, 120 k-points, spin-polarised): from 62 s (bands at 1 k-point) to 2.9 min (bands at 217 k-points) on 16 vCPUs (AMD EPYC), summing to 21 min.", "BoltzTraP2, band interpolation and Boltzmann transport (30 atoms, 24 bands, 539 irreducible k-points): 30 s on 4 vCPUs (AMD EPYC).", "Together these used 5.7 vCPU-hours."]}}